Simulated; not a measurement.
{"formula": "CuAlSiSe4", "space_group": "I-4", "property": "electronic permittivity and Born charges", "method": {"name": "HSE06 perturbation theory, with the ions held, on the structure from r²SCAN", "program": "dft", "known_error": "In our tests of HSE06 on 19 crystals without moments, the electronic permittivity was typically 2% from the measured one, and at worst 35% too low."}, "notes": ["The indices and the reflectance, at normal incidence, hold well below the gap and above the vibrations, and the polarisability is by Clausius and Mossotti's relation. A single permittivity is a mean over directions, and the single index and the reflectance follow from the mean electronic permittivity. The principal indices are listed lowest first, and the birefringence is their spread.", "Tensors have x along a and y in the plane of a and b, and a Born tensor is that of the atom at its site's listed position, with a row for each direction of the field.", "The structure's stability wasn't tested in HSE06.", "The remaining notes are on the crystal's structure and ground state.", "r²SCAN puts Cu's and Ag's filled d levels too high, so such a compound's gap is typically 0.6 to 1.1 eV too narrow, and can close."], "caution": "Some of these results are doubtful; see the notes after them.", "values": {"electronic_permittivity": 6.15, "refractive_index": 2.48, "principal_refractive_indices": [2.466, 2.466, 2.506], "birefringence": 0.04, "reflectance_below_the_gap": 0.181, "electronic_polarisability_Å3_per_formula_unit": 24.5, "electronic_permittivity_tensor": [[6.08, 0, 0], [0, 6.08, 0], [0, 0, 6.28]], "born_charges_e": [{"site": "Cu", "mean": 0.83, "tensor": [[0.89, 0, 0], [0, 0.89, 0], [0, 0, 0.7]]}, {"site": "Al", "mean": 2.6, "tensor": [[2.61, -0.7, 0], [0.7, 2.61, 0], [0, 0, 2.58]]}, {"site": "Si", "mean": 2.67, "tensor": [[2.47, 0.21, 0], [-0.21, 2.47, 0], [0, 0, 3.08]]}, {"site": "Se", "mean": -1.53, "tensor": [[-1.24, 0.02, -0.11], [-0.22, -1.75, 0.66], [-0.18, 0.68, -1.59]]}]}, "structure": {"cell": {"a": 5.627, "c": 10.281}, "sites": [["Cu", "2a", 0, 0, 0], ["Al", "2b", 0, 0, 0.5], ["Si", "2c", 0, 0.5, 0.25], ["Se", "8g", 0.2443, 0.2537, 0.367]], "relaxed_in": "r²SCAN", "starting_structure": "a calculated one, made by putting other elements into a structure from the Materials Project or the Crystallography Open Database and relaxing it with the learned potential PET-OMat"}, "ground_state": {"method": "r²SCAN", "program": "dft", "energy_above_hull_meV_per_atom": 9, "magnetic_order": "none"}, "notes_on_the_results": {"notes": ["Those differ slightly, which adds to the error of any difference between the runs, and can by itself fail a check.", "The field's first k-mesh was too coarse, so HSE06's response is from a finer one."]}, "run_times": {"this_property": ["HSE06 single point (7 atoms, 32 k-points): 13 s on 16 vCPUs (AMD EPYC).", "HSE06 DFPT permittivity and Born charges with their ground state (7 atoms, 32 k-points): 4.8 min on 16 vCPUs (AMD EPYC).", "r²SCAN DFPT permittivity and Born charges with their ground state (7 atoms, 32 k-points): 87 s on 4 vCPUs (Intel Xeon).", "r²SCAN DFPT permittivity and Born charges with their ground state (7 atoms, 5×5×5 k-mesh, further k-points of its own for the field's response): 17 s on 16 vCPUs (AMD EPYC).", "HSE06 DFPT permittivity and Born charges with their ground state (7 atoms, 5×5×5 k-mesh, further k-points of its own for the field's response): 94 s on 32 vCPUs (Intel Xeon).", "Together these used 2.4 vCPU-hours."]}}